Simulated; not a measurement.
{"formula": "Tl2PuGeTe4", "space_group": "P2/m", "property": "electric field gradients and quadrupole couplings", "method": {"name": "r²SCAN+rVV10", "program": "dft", "known_error": "In our tests on 74 crystals, none a known magnet or with a U, 83 quadrupole couplings lay typically 10% from the measured ones, but small ones can be far off, and in four salts with nearly degenerate d orbitals Fe's Mössbauer splittings were mostly 1.6 to 3 times too large."}, "notes": ["The gradients are for atoms at rest. Vzz is the tensor's principal value of largest size. A coupling is the size of eQVzz/h, for the isotope's tabulated quadrupole moment Q (Stone, IAEA, INDC(NDS)-0833, 2021). A site's number counts its element's sites in the structure's order.", "Spin–orbit coupling is left out, which can move the gradients at and beside Tl, Pu and Te. In our tests it moved some heavy elements' by next to nothing, and Bi's in Bi₂Se₃ by over half.", "We haven't compared a gradient at Tl1 and Tl2 with measurement, so the known error doesn't cover it.", "The gradients are those of the magnetic state, whose order, uneven filling of the orbitals or slight distortion can give a site a gradient or an asymmetry that the structure's symmetry forbids. Where it makes a site's atoms differ, the largest is given. An NQR line leaves out the hyperfine field of that order, which would split it.", "The remaining notes are on the crystal's structure and ground state.", "A partly filled 5f shell has several states in r²SCAN, and a calculation can end in one that is up to 0.1 eV per atom above the lowest, with another gap and another ranking of the magnetic orders. In our tests, r²SCAN's volumes for metals with moments on plutonium ran from 6% too small to 10% too large.", "The ground state's moments on plutonium are the spins alone, without the orbital moments that spin–orbit coupling brings. The real moments on plutonium, and their order, may be quite different, and in many such metals they vanish.", "DFT can miss strong correlation in the 5f bands of plutonium, so the real states at the Fermi level may be quite different.", "The ground state's two gaps alone don't show whether spin–orbit coupling has inverted the bands.", "r²SCAN+rVV10 can give a metal moments that are too large, or that the real one lacks, and can choose the wrong order."], "caution": "Some of these results are doubtful; see the notes after them.", "structure": {"cell": {"a": 7.675, "b": 4.416, "c": 8.165, "beta": 107.67}, "sites": [["Tl", "1a", 0, 0, 0], ["Tl", "1e", 0.5, 0.5, 0], ["Pu", "1f", 0, 0.5, 0.5], ["Ge", "1g", 0.5, 0, 0.5], ["Te", "2m", 0.2432, 0, 0.7139], ["Te", "2n", 0.2658, 0.5, 0.2909]], "relaxed_in": "r²SCAN+rVV10", "starting_structure": "a calculated one from the Alexandria database"}, "values": {"sites": {"Tl1": {"Vzz_1e21_V_per_m2": -3.63, "asymmetry": 0.2}, "Tl2": {"Vzz_1e21_V_per_m2": -5.03, "asymmetry": 0.06}, "Pu": {"Vzz_1e21_V_per_m2": null}, "Ge": {"Vzz_1e21_V_per_m2": 2.1, "asymmetry": 0.62, "Vzz_axis": "along a", "isotope": "73Ge", "quadrupole_coupling_size_MHz": 9.93, "highest_NQR_line_MHz": 1.6}, "Te1": {"Vzz_1e21_V_per_m2": -13.4, "asymmetry": 0.88}, "Te2": {"Vzz_1e21_V_per_m2": -12.4, "asymmetry": 0.37}}}, "ground_state": {"method": "r²SCAN+rVV10", "program": "dft", "energy_above_hull_meV_per_atom": 70, "magnetic_order": "antiferromagnetic"}, "notes_on_the_results": {"notes": ["In 10²¹ V/m², Vzz comes out as +6.31 (asymmetry 0.28) at Pu. That isn't given as a value, since the f shell may be partly filled, and this calculation can't be relied on for which of its orbitals are filled.", "By Löwdin's projections, Ge's p orbital along the axis of Vzz holds 0.65 electrons, and the two across it 0.70 each on average. These counts move charge from anions to cations, so they compare only between sites with like neighbours, and to about 0.03 electron. In our tests an imbalance of under 0.2 electron followed the gradient poorly.", "At Tl1, Tl2, Te1 and Te2, a coarser mesh of k-points may change the gradient by up to a quarter, or by 0.04 × 10²¹ V/m² where it is small.", "Where the asymmetry is near 1, Vzz's sign and axis say little.", "The remaining notes are on the crystal's structure and ground state.", "The ground state's bands, in r²SCAN+rVV10, touch or overlap only slightly, and that functional can close a real gap."]}, "run_times": {"this_property": ["r²SCAN+rVV10 single point with electric field gradients, 2 runs (16 atoms, spin-polarised): 3.6 min (189 k-points) and 8.8 min (384 k-points) on 16 vCPUs (Intel Xeon).", "r²SCAN+rVV10 single point (16 atoms, 192 k-points, spin-polarised): 5.8 min on 16 vCPUs (Intel Xeon).", "Together these used 4.8 vCPU-hours."]}}